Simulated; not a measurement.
{"formula": "FeNi2", "space_group": "Pnma", "property": "relaxed structure and formation energy", "method": {"name": "r²SCAN", "program": "dft", "known_error": "On magnetic metals in our tests, it missed measured formation enthalpies by 0.08 eV per atom and volumes by 2% on average. Its competing phases and elements may have used any of our builds. Put on one zero, their energies agreed within 0.13 meV per atom in nine of ten, but about one magnetic run in fifty ended in another state."}, "notes": ["A learned potential took the relaxation's first steps, and DFT finished it. No distortion of lower symmetry was looked for, except any that an order of spins or orbitals brings, so the crystal may be unstable against one.", "The hull is built from a list of measured and predicted phases of these elements, in the same method. Most of those were relaxed by a learned potential and then loosely by DFT, which in a few left the potential's cell as it was.", "In our tests the cohesive energies of 22 transition metals missed by 0.4 eV per atom on average, and a compound carries its elements' errors in proportion.", "The states at the Fermi level are averaged over about 0.1 eV.", "A label such as Ni1 counts that element's sites, in the structure's order.", "The formation energy is relative to ferromagnetic bcc Fe and ferromagnetic fcc Ni.", "r²SCAN puts the magnetic metals Cr, Fe and Co too low in energy beside many of their compounds, so one that has been made can seem unstable, most of all where that element is among its competing phases. In our tests, the formation energies of CoSb, Co₂P, Zr₂Co, HfCo₂, FeGe, FeSi and Cr₃Si lay about 0.1 to 0.2 eV per atom above measured ones, but those of Pt's alloys with Cr or Fe (CrPt₃, FePt, FePt₃ and Fe₃Pt) lay about as far below.", "r²SCAN can give a metal moments that are too large, or that the real one lacks, and can choose the wrong order."], "values": {"formation_energy_eV_per_atom": -0.102, "energy_above_hull_meV_per_atom": 20, "cohesive_energy_eV_per_atom": 4.76, "band_gap_eV": 0.0, "states_at_fermi_level_per_eV_per_atom": 0.55, "unenhanced_sommerfeld_coefficient_mJ_per_K2_per_mol_of_atoms": 1.3, "density_g_per_cm3": 8.7, "volume_Å3_per_atom": 11.02, "magnetic_order": "ferromagnetic", "kind_of_order_is_decided_in_this_method": true, "net_moment_μB_per_formula_unit": 4.49, "dimensions_of_bonding": 3, "is_polar": false, "nearest_neighbours_Å": {"Fe–Ni": 2.45}, "neighbours": {"Fe": "10 Ni at 2.45 to 2.52 Å and 2 Fe at 2.64 Å [cuboctahedron]", "Ni1": "5 Fe (2 at 2.47, 2 at 2.48 and 1 at 2.52 Å) and 7 Ni at 2.49 to 2.53 Å [cuboctahedron]", "Ni2": "5 Fe (1 at 2.45, 3 at 2.46 and 1 at 2.51 Å) and 7 Ni at 2.50 to 2.54 Å [cuboctahedron]"}, "lowest_mixture_of_other_formulas": [{"formula": "FeNi3", "space_group": "Pm-3m", "share_of_atoms": 0.667, "formation_energy_eV_per_atom": -0.13, "structure_is_from": "the Materials Project"}, {"formula": "FeNi", "space_group": "P4/mmm", "share_of_atoms": 0.333, "formation_energy_eV_per_atom": -0.105, "structure_is_from": "the Materials Project"}], "energy_above_that_mixture_meV_per_atom": 20}, "measured": ["Measured on FeNi2 (awaruite, Pm-3m): density 8.1 g/cm³ (natural mineral, specific gravity, minor Co, S and SiO2).", "Measured on FeNi2 (alloy, Fm-3m): saturation moment per atom 1.444 μB (2 K, SQUID)."], "structure": {"cell": {"a": 4.969, "b": 3.557, "c": 7.48}, "sites": [["Fe", "4c", 0.1411, 0.25, 0.0911], ["Ni", "4c", 0.1134, 0.25, 0.7547], ["Ni", "4c", 0.1352, 0.25, 0.419]], "relaxed_in": "r²SCAN", "before_relaxation": {"source": "a calculated one from the Alexandria database", "space_group": "Pnma", "cell": {"a": 5.01, "b": 3.565, "c": 7.513}, "sites": [["Fe", "4c", 0.1339, 0.25, 0.0872], ["Ni", "4c", 0.122, 0.25, 0.7532], ["Ni", "4c", 0.1288, 0.25, 0.4173]]}}, "notes_on_the_results": {"notes": ["Another structure of this formula, one from Alexandria in space group I4_1/amd, lies 5 meV per atom below the crystal, which counts as a tie, and has nearly the same volume."]}, "run_times": {"relaxation_and_ground_state": ["The learned potential PET-OMat, first guess at the structure, which DFT may not use (12 atoms): 10 s on 4 vCPUs (AMD EPYC).", "r²SCAN single point, 2 runs (12 atoms): 15 s (105 k-points, spin-polarised) and 18 s (336 k-points, light settings) on 4 vCPUs.", "r²SCAN single point, 20 runs (spin-polarised): from 10 s (12 atoms, 360 k-points, light settings) to 91 s (48 atoms, 90 k-points, light settings) on 16 vCPUs (AMD EPYC), summing to 7.6 min.", "r²SCAN relaxation, 3 runs (spin-polarised): from 15 s (12 atoms, 288 k-points, 6 steps) to 35 s (24 atoms, 144 k-points, 6 steps) on 16 vCPUs (AMD EPYC), summing to 76 s.", "r²SCAN single point with band energies (12 atoms, 700 k-points, bands at 293 k-points, spin-polarised): 29 s on 16 vCPUs (AMD EPYC).", "Together these used 2.5 vCPU-hours."]}}